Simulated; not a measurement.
{"formula": "GaAl3O6", "space_group": "P-1", "property": "point defect", "of": {"defect": "interstitial H"}, "method": {"name": "DD-RSH-CAM supercell at one k-point, with the atoms relaxed from where r²SCAN left them after a search in PBEsol, and corrected for its size, with r²SCAN's changes of energy in a larger supercell of 240 atoms", "program": "VASP 6.6.1, with our DFT code for the band gap and the permittivities, and pydefect 0.10.1 for the correction", "known_error": "Hydrogen's levels were 0.13 eV from measured ones on average in eight semiconductors, though in wide gaps it came out deep where a shallow state is also seen; those tests had no larger supercell and no relaxation in the hybrid."}, "notes": ["Charges from +1 to −1 were calculated, in a supercell of 120 atoms whose images lie 10.2 Å apart. There, at one mean-value k-point, away from Γ, VASP relaxed 35 defect structures with PBEsol, and then, with r²SCAN, the best at each charge that the defect held. A relaxation stops, often at its first step in the second functional, once it is predicted to gain under 4 meV more in the first or 8 meV in the second, and that gain is counted. One that runs out of steps may have up to 50 meV left. The size correction (after Kumagai and Oba) uses a static permittivity of 8.2 to 9.6 by axis.", "Only its likeliest places were calculated, so a lower one may have been missed. Only the nearest neighbours are listed, so longer bonds may be left out.", "In our tests on nine oxides of Zn, Cd or main-group metals, DD-RSH-CAM's gap was always wider than the measured one, by 0.7 eV on average. So this gap may be too wide, and levels may lie nearer one edge or both than is given.", "The remaining notes are on the crystal's structure and ground state.", "The gap in r²SCAN is typically 20 to 30% too narrow, by our tests."], "values": {"host_band_gap_eV": 7.81, "stable_charges": [1, -1], "transition_levels": [{"charges": "+1/-1", "above_valence_band_eV": 5.74, "below_conduction_band_eV": 2.06}]}, "structure": {"cell": {"a": 5.67, "b": 5.864, "c": 6.13, "alpha": 76.17, "beta": 76.28, "gamma": 89.99}, "sites": [["Ga", "2i", 0.2041, 0.2051, 0.181], ["Al", "2i", 0.2035, 0.7043, 0.1822], ["Al", "2i", 0.3173, 0.0799, 0.6822], ["Al", "2i", 0.3179, 0.579, 0.6813], ["O", "2i", 0.1093, 0.3299, 0.6803], ["O", "2i", 0.1165, 0.8329, 0.6678], ["O", "2i", 0.2577, 0.5078, 0.003], ["O", "2i", 0.2586, 0.9907, 0.0034], ["O", "2i", 0.433, 0.6613, 0.3453], ["O", "2i", 0.4389, 0.1643, 0.3518]], "relaxed_in": "r²SCAN", "starting_structure": "an ordered model of a disordered alloy, made by putting other elements into a structure from the Materials Project or the Crystallography Open Database and relaxing it with the learned potential PET-OMat"}, "ground_state": {"method": "r²SCAN", "program": "our DFT code", "energy_above_hull_meV_per_atom": 12, "magnetic_order": "none"}, "notes_on_the_results": {"notes": ["VASP then relaxed the perfect cell and four of the defect's structures in DD-RSH-CAM, on the same lattice. The perfect cell's atoms moved by up to 0.04 Å, which gained 0.17 eV, and the defect's structures were given the same moves beforehand. The valence-band top is the perfect cell's highest level, moved by r²SCAN's step from its k-point to the true top. The gap of 7.81 eV is DD-RSH-CAM's by our DFT code on r²SCAN's structure, plus the 0.06 eV by which relaxing widened it at the cell's k-point. DD-RSH-CAM's share of exact exchange falls from 100% at short range to 32% at long range, which is the inverse of the crystal's electronic permittivity, and is half way between at 0.3 Å.", "With r²SCAN, VASP also relaxed the states that are stable or nearly so in a larger supercell, of 240 atoms whose images lie 14.1 Å apart, and corrected them likewise. That changed their energies by −0.01 eV at +1, −0.01 eV at 0 and 0.00 eV at −1. DD-RSH-CAM wasn't run in that cell, and its energies at those charges are given the same changes.", "As the Fermi level rises through the gap, the defect's charge goes from +1 to −1. (+1/−1) lies 5.74 eV above the valence-band top and 2.06 eV below the conduction-band bottom. It takes more than one electron at once (negative U), and there the charge 0 lies 1.21 eV higher.", "Counting from the valence-band top, the study from r²SCAN's energies, in HSE06's gap of 5.8 eV, has (+1/−1) at 4.29 eV. That puts (+1/−1) 1.48 eV below HSE06's conduction-band bottom.", "At a charge of +1, it has 2 O at 1.10 to 1.29 Å. At a charge of −1, it has 1 Al at 1.65 Å and 1 Ga at 1.66 Å.", "The defect's own relaxation in DD-RSH-CAM gained 0.01 eV at +1, 0.02 eV at 0 and 0.02 eV at −1.", "From H₂ gas at 1000 K and 1 bar, whatever else that would form, H⁺ costs −3.39 eV with the Fermi level at the valence-band top."]}, "run_times": {"this_property": ["Our DFT code, r²SCAN DFPT permittivity and Born charges with their ground state (20 atoms, 48 k-points, further k-points of its own for the field's response): 11 s on 16 vCPUs (AMD EPYC).", "Our DFT code, RPA@r²SCAN dielectric matrix at one q-point with its ground state (20 atoms, 4 k-points, 801 empty bands, 150 eV screening cutoff): 9 s on 16 vCPUs (AMD EPYC).", "Our DFT code, DD-RSH-CAM single point (20 atoms, 36 k-points): 37 s on 16 vCPUs (AMD EPYC).", "Our DFT code, DD-RSH-CAM's screened stand-in single point with band energies (20 atoms, 36 k-points, bands at 6 k-points): 1.8 min on 16 vCPUs (Intel Xeon).", "Our DFT code, r²SCAN single point (20 atoms, 48 k-points): 9 s on 4 vCPUs (Intel Xeon 6975P-C).", "Our DFT code, HSE06 single point with band energies (20 atoms, 36 k-points, bands at 6 k-points): 82 s on 16 vCPUs (AMD EPYC).", "Our DFT code, r²SCAN single point with band energies (20 atoms, 100 k-points, bands at 4 k-points): 10 s on 4 vCPUs (AMD EPYC 9R45).", "Our DFT code, r²SCAN DFPT Γ-point phonons, permittivity and Born charges with their ground state (20 atoms, 48 k-points, further k-points of its own for the field's response): 4 s on one H100 GPU.", "pydefect, finite-size charge corrections, 42 runs: 2 to 4 s each on 4 vCPUs, summing to 1.9 min.", "Its runs, timed or not, include those on the perfect crystal, and the semilocal search for the defect's structures."]}}